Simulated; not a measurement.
{"formula": "Cu3Au4Zn2", "space_group": "C2/m", "property": "electric field gradients and quadrupole couplings", "method": {"name": "r²SCAN", "program": "dft", "known_error": "These runs use's own PAW data, which differ from the ground state's."}, "notes": ["The gradients are for atoms at rest. Vzz is the tensor's principal value of largest size. A coupling is the size of eQVzz/h, for the isotope's tabulated quadrupole moment Q (Stone, IAEA, INDC(NDS)-0833, 2021). A site's number counts its element's sites in the structure's order.", "Spin–orbit coupling is left out, which can move the gradients at and beside Au. In our tests it moved some heavy elements' by next to nothing, and Bi's in Bi₂Se₃ by over half."], "caution": "Some of these results are doubtful; see the notes after them.", "values": {"sites": {"Cu1": {"Vzz_1e21_V_per_m2": -1.73, "asymmetry": 0.46, "isotope": "63Cu", "quadrupole_coupling_size_MHz": 9.21, "highest_NQR_line_MHz": 4.76}, "Cu2": {"Vzz_1e21_V_per_m2": 1.24, "asymmetry": 0.76, "isotope": "63Cu", "quadrupole_coupling_size_MHz": 6.58, "highest_NQR_line_MHz": 3.6}, "Au1": {"Vzz_1e21_V_per_m2": -6.34, "asymmetry": 0.66, "Vzz_axis": "at 56° to its shortest bond (to Cu)", "isotope": "197Au", "quadrupole_coupling_size_MHz": 83.8, "highest_NQR_line_MHz": 44.9}, "Au2": {"Vzz_1e21_V_per_m2": 10.4, "asymmetry": 0.08, "Vzz_axis": "at 47° to its shortest bond (to Zn)", "isotope": "197Au", "quadrupole_coupling_size_MHz": 137, "highest_NQR_line_MHz": 68.7}, "Zn": {"Vzz_1e21_V_per_m2": 2.11, "asymmetry": 0.21, "isotope": "67Zn", "quadrupole_coupling_size_MHz": 6.21, "highest_NQR_line_MHz": 1.85}}}, "structure": {"cell": {"a": 8.409, "b": 3.97, "c": 8.176, "beta": 104.59}, "sites": [["Cu", "2a", 0, 0, 0], ["Cu", "4i", 0.3397, 0, 0.4536], ["Au", "4i", 0.0157, 0, 0.3331], ["Au", "4i", 0.3352, 0, 0.1118], ["Zn", "4i", 0.3209, 0, 0.7672]], "relaxed_in": "r²SCAN", "starting_structure": "a calculated one from the Alexandria database"}, "ground_state": {"method": "r²SCAN", "program": "dft", "energy_above_hull_meV_per_atom": 3, "magnetic_order": "none"}, "notes_on_the_results": {"notes": ["By Löwdin's projections in the DFT code, Au1's d orbitals hold 9.76 electrons, and dxy + dx²−y² − (dxz + dyz)/2 − dz² is 0.00, with z along the axis of Vzz; Au2's d orbitals hold 9.77 electrons, and dxy + dx²−y² − (dxz + dyz)/2 − dz² is −0.02, with z along the axis of Vzz. These counts move charge from anions to cations, so they compare only between sites with like neighbours, and to about 0.03 electron. A positive imbalance makes Vzz more positive, but uneven p orbitals, which aren't counted, often outweigh it.", "The gradient at Au1 and Au2 is less sure than the known error says. Those of linear gold(I) were 11 to 38% too small, and those of square-planar gold(III) up to 1.9 mm/s off, most of all where the measured one is near zero.", "At Cu1, Cu2 and Zn, a coarser mesh of k-points may change the gradient by up to a quarter, or by 0.04 × 10²¹ V/m² where it is small."]}, "run_times": {"this_property": ["r²SCAN single point with electric field gradients (9 atoms, 3,072 k-points): 86 s on 16 vCPUs (Intel Xeon).", "r²SCAN single point with electric field gradients on a coarser k-mesh as a check (9 atoms, 1,536 k-points): 3.2 min on 4 vCPUs (Intel Xeon).", "r²SCAN single point (9 atoms, 675 k-points): 21 s on 16 vCPUs (AMD EPYC).", "Together these used 41 vCPU-minutes."]}}